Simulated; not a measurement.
{"material": "monolayer PtSe₂ on Ru(10-10)", "family": "contacts to monolayer semiconductors", "design": {"channel": "PtSe2", "contact": "Ru", "face": "(10-10)"}, "system": "monolayer PtSe₂ on Ru(10-10)", "channel": "PtSe₂", "contact": "Ru", "contact_structure": "hcp", "contact_face": "(10-10)", "method": "One unstrained sheet on a slab of the contact, relaxed in r²SCAN+rVV10 by our DFT code, with 0.1 eV of Gaussian smearing, from a structure that the learned potential PET-MAD had chosen and relaxed. The free sheet's HSE06 band edges, with spin–orbit shifts from r²SCAN in VASP, are placed by the electrostatic potential at the sheet's innermost atoms. The values are the cells' weighted mean.", "check_against_measurements": {"summary": "Against published spectra of 18 monolayers on clean conductors (such as those of Bruix et al.), hole barriers were 0.20 eV off (root mean square, and 0.64 at worst), and the change from one channel to another 0.13 eV off, while three monolayer transistors' electron barriers (Xing et al. and Liu et al.) were 0.16 to 0.63 eV under the calculated ones. The change from one contact to another is much less sure: in those spectra it was 0.23 eV off, no better than predicting no change (0.20), and in devices, mostly of thicker flakes that were calculated as one sheet, it was 0.34 eV off against 0.42, a gain that rests on one laboratory's series, with only 5 of 14 large calculated changes measured at half their size or more. One more measured contact gave no result, as its relaxation didn't settle. A later comparison, with one spectrum each of MoSSe, WSSe, PtTe₂, phosphorene, arsenene and PbI₂ (such as that of Sakano et al.), was worse: their hole barriers were 0.38 eV off (0.73 for phosphorene), and a change of channel 0.41 eV, against 0.73 for predicting none. Beyond those, only the dichalcogenides of Mo and W, PtSe₂, InSe and GaSe were compared. The other properties, the metallic compounds and most of the other contacts weren't.", "properties": {"electron barrier": {"bar": "missed, with an error of 0.23 eV in a change of contact in spectra, against 0.20 for predicting no change, though it met the bar in devices and, over all the spectra, for a change of channel", "least_change_taken_as_resolved": "0.45 eV"}, "hole barrier": {"bar": "missed, with an error of 0.23 eV in a change of contact in spectra, against 0.20 for predicting no change, though it met the bar in devices and, over all the spectra, for a change of channel", "least_change_taken_as_resolved": "0.45 eV"}}, "failed": {"a barrier's change between two contacts, against spectra": "an error in a change of 0.23 eV, against a bar of 0.40 and 0.20 for predicting no change, though it beat that against devices"}}, "limits": "This is an ideal, clean and static contact to an undoped sheet, unlike a metal that is evaporated straight onto one. The free sheet's edges are moved rigidly, which leaves out the contact's screening of the gap and the mixing of their states. Barriers read from transistors can be far lower. Only Fe, Co and Ni have spin, and no charge density wave is looked for. The sheet can shift one thin slab's work function by up to about 0.3 eV.", "caution": "Some of these results are doubtful; see the notes after them.", "definitions": "The electron barrier is the sheet's conduction edge less the Fermi level, and the hole barrier the Fermi level less its valence edge. The spacing is between the two facing planes of atoms. The work of separation parts the two without letting either relax.", "free_sheet": {"lattice_A": [3.684, 3.684], "ionisation_energy_eV": 5.874, "electron_affinity_eV": 4.133}, "values": {"electron_barrier_eV": 1.261, "hole_barrier_eV": 0.48, "work_function_of_slab_underside_eV": 4.83, "vacuum_level_change_on_adding_sheet_eV": 0.315, "rigid_work_of_separation_J_per_m2": 2.453, "spacing_between_outer_planes_A": 1.879}, "cells": [{"contact_thickness": "8 planes", "contact_strains": [0.0248, 0.0004], "area_A2": 141.08, "weight": 0.5, "values": {"electron_barrier_eV": 1.256, "hole_barrier_eV": 0.485, "work_function_of_slab_underside_eV": 4.819, "vacuum_level_change_on_adding_sheet_eV": 0.328, "rigid_work_of_separation_J_per_m2": 2.448, "spacing_between_outer_planes_A": 1.883}, "largest_force_eV_per_A": 0.031, "structure_from_learned_potential": {"cell_A": [[-5.527, -9.572, 0.0], [11.053, -6.382, 0.0], [0.0, 0.0, 26.562]], "symbols": ["Pt", "Se", "Se", "Pt", "Se", "Se", "Pt", "Se", "Se", "Pt", "Se", "Se", "Pt", "Se", "Se", "Pt", "Se", "Se", "Pt", "Se", "Se", "Pt", "Se", "Se", "Pt", "Se", "Se", "Pt", "Se", "Se", "Pt", "Se", "Se", "Pt", "Se", "Se", "Ru", "Ru", "Ru", "Ru", "Ru", "Ru", "Ru", "Ru", "Ru", "Ru", "Ru", "Ru", "Ru", "Ru", "Ru", "Ru", "Ru", "Ru", "Ru", "Ru", "Ru", "Ru", "Ru", "Ru", "Ru", "Ru", "Ru", "Ru", "Ru", "Ru", "Ru", "Ru", "Ru", "Ru", "Ru", "Ru", "Ru", "Ru", "Ru", "Ru", "Ru", "Ru", "Ru", "Ru", "Ru", "Ru", "Ru", "Ru", "Ru", "Ru", "Ru", "Ru", "Ru", "Ru", "Ru", "Ru", "Ru", "Ru", "Ru", "Ru", "Ru", "Ru", "Ru", "Ru", "Ru", "Ru", "Ru", "Ru", "Ru", "Ru", "Ru", "Ru", "Ru", "Ru", "Ru", "Ru", "Ru", "Ru", "Ru", "Ru", "Ru", "Ru", "Ru", "Ru", "Ru", "Ru", "Ru", "Ru", "Ru", "Ru", "Ru", "Ru", "Ru", "Ru", "Ru", "Ru"], "positions_A": [[4.47, -23.319, 18.222], [4.426, -21.192, 19.562], [6.154, -22.225, 16.821], [2.606, -20.141, 18.03], [2.453, -17.964, 19.276], [4.463, -19.031, 16.853], [10.046, -26.543, 17.378], [10.136, -24.388, 18.712], [12.07, -25.552, 16.108], [8.142, -23.29, 17.778], [8.237, -21.226, 19.27], [9.48, -21.919, 16.073], [6.266, -20.115, 18.149], [6.319, -18.006, 19.524], [7.952, -18.95, 16.606], [4.442, -16.926, 18.139], [4.345, -14.688, 19.278], [6.276, -15.89, 16.852], [12.013, -23.396, 17.365], [11.889, -21.218, 18.652], [13.922, -22.397, 16.241], [9.884, -20.062, 17.747], [10.069, -18.052, 19.269], [11.288, -18.783, 16.073], [8.119, -16.905, 18.147], [8.13, -14.772, 19.561], [9.892, -15.75, 16.822], [6.305, -13.728, 18.03], [6.121, -11.514, 19.102], [8.229, -12.729, 16.668], [13.834, -20.244, 17.363], [13.756, -18.12, 18.71], [15.731, -19.214, 16.106], [11.809, -16.939, 17.778], [12.018, -14.912, 19.31], [13.538, -15.791, 16.19], [3.248, -11.422, 14.562], [-0.541, -9.274, 14.521], [-4.152, -7.155, 14.609], [4.609, -9.063, 14.562], [0.855, -6.857, 14.52], [-2.786, -4.791, 14.608], [5.911, -6.65, 14.726], [2.347, -4.542, 14.563], [-1.313, -2.449, 14.545], [7.333, -4.186, 14.725], [3.726, -2.153, 14.562], [0.084, -0.03, 14.544], [0.71, -11.545, 13.766], [-2.996, -9.441, 13.796], [4.364, -13.706, 13.799], [2.05, -9.159, 13.81], [-1.625, -7.039, 13.804], [5.76, -11.302, 13.754], [3.444, -6.807, 13.767], [-0.23, -4.649, 13.797], [7.142, -8.892, 13.799], [4.87, -4.408, 13.766], [1.173, -2.272, 13.809], [8.514, -6.511, 13.834], [2.533, -12.63, 12.297], [-1.151, -10.503, 12.297], [-4.836, -8.376, 12.297], [3.915, -10.237, 12.297], [0.23, -8.11, 12.297], [-3.454, -5.983, 12.297], [5.296, -7.844, 12.297], [1.612, -5.717, 12.297], [-2.072, -3.59, 12.297], [6.678, -5.451, 12.297], [2.994, -3.324, 12.297], [-0.691, -1.197, 12.297], [5.527, -3.191, 11.54], [1.842, -1.064, 11.54], [9.211, -5.318, 11.54], [1.382, -10.37, 11.54], [-2.303, -8.243, 11.54], [5.066, -12.497, 11.54], [2.763, -7.977, 11.54], [-0.921, -5.85, 11.54], [6.448, -10.104, 11.54], [4.145, -5.584, 11.54], [0.461, -3.457, 11.54], [7.829, -7.711, 11.54], [7.369, -4.254, 9.938], [3.684, -2.127, 9.938], [0.0, 0.0, 9.938], [3.224, -11.434, 9.938], [-0.461, -9.307, 9.938], [-4.145, -7.179, 9.938], [4.606, -9.041, 9.938], [0.921, -6.913, 9.938], [-2.763, -4.786, 9.938], [5.987, -6.648, 9.938], [2.303, -4.52, 9.938], [-1.382, -2.393, 9.938], [4.836, -4.387, 9.171], [1.151, -2.26, 9.171], [8.52, -6.515, 9.171], [0.691, -11.567, 9.171], [-2.994, -9.44, 9.171], [4.375, -13.694, 9.171], [2.072, -9.174, 9.171], [-1.612, -7.046, 9.171], [5.757, -11.301, 9.171], [3.454, -6.78, 9.171], [-0.23, -4.653, 9.171], [7.139, -8.908, 9.171], [6.678, -5.451, 7.649], [2.994, -3.324, 7.649], [-0.691, -1.197, 7.649], [2.533, -12.63, 7.649], [-1.151, -10.503, 7.649], [-4.836, -8.376, 7.649], [3.915, -10.237, 7.649], [0.23, -8.11, 7.649], [-3.454, -5.983, 7.649], [5.296, -7.844, 7.649], [1.612, -5.717, 7.649], [-2.072, -3.59, 7.649], [4.145, -5.584, 7.0], [0.461, -3.457, 7.0], [7.829, -7.711, 7.0], [5.527, -3.191, 7.0], [1.842, -1.064, 7.0], [9.211, -5.318, 7.0], [1.382, -10.37, 7.0], [-2.303, -8.243, 7.0], [5.066, -12.497, 7.0], [2.763, -7.977, 7.0], [-0.921, -5.85, 7.0], [6.448, -10.104, 7.0]]}, "structure_after_dft": {"cell_A": [[-5.527, -9.572, 0.0], [11.053, -6.382, 0.0], [0.0, 0.0, 26.562]], "symbols": ["Pt", "Se", "Se", "Pt", "Se", "Se", "Pt", "Se", "Se", "Pt", "Se", "Se", "Pt", "Se", "Se", "Pt", "Se", "Se", "Pt", "Se", "Se", "Pt", "Se", "Se", "Pt", "Se", "Se", "Pt", "Se", "Se", "Pt", "Se", "Se", "Pt", "Se", "Se", "Ru", "Ru", "Ru", "Ru", "Ru", "Ru", "Ru", "Ru", "Ru", "Ru", "Ru", "Ru", "Ru", "Ru", "Ru", "Ru", "Ru", "Ru", "Ru", "Ru", "Ru", "Ru", "Ru", "Ru", "Ru", "Ru", "Ru", "Ru", "Ru", "Ru", "Ru", "Ru", "Ru", "Ru", "Ru", "Ru", "Ru", "Ru", "Ru", "Ru", "Ru", "Ru", "Ru", "Ru", "Ru", "Ru", "Ru", "Ru", "Ru", "Ru", "Ru", "Ru", "Ru", "Ru", "Ru", "Ru", "Ru", "Ru", "Ru", "Ru", "Ru", "Ru", "Ru", "Ru", "Ru", "Ru", "Ru", "Ru", "Ru", "Ru", "Ru", "Ru", "Ru", "Ru", "Ru", "Ru", "Ru", "Ru", "Ru", "Ru", "Ru", "Ru", "Ru", "Ru", "Ru", "Ru", "Ru", "Ru", "Ru", "Ru", "Ru", "Ru", "Ru", "Ru", "Ru", "Ru"], "positions_A": [[4.415, -23.29, 18.161], [4.318, -21.149, 19.461], [6.147, -22.196, 16.796], [2.535, -20.093, 17.951], [2.412, -17.951, 19.249], [4.408, -18.976, 16.813], [9.973, -26.498, 17.43], [10.074, -24.364, 18.772], [12.01, -25.448, 16.149], [8.085, -23.266, 17.822], [8.153, -21.188, 19.278], [9.44, -21.885, 16.1], [6.217, -20.07, 18.103], [6.275, -17.981, 19.466], [7.907, -18.924, 16.55], [4.361, -16.877, 18.087], [4.318, -14.652, 19.248], [6.202, -15.869, 16.813], [11.882, -23.336, 17.435], [11.794, -21.168, 18.722], [13.749, -22.296, 16.277], [9.819, -20.028, 17.802], [9.992, -18.005, 19.278], [11.237, -18.771, 16.1], [8.054, -16.887, 18.103], [8.039, -14.701, 19.46], [9.86, -15.764, 16.795], [6.233, -13.687, 17.949], [6.08, -11.488, 19.071], [8.188, -12.704, 16.598], [13.714, -20.16, 17.436], [13.702, -18.08, 18.772], [15.607, -19.216, 16.149], [11.755, -16.907, 17.822], [11.908, -14.852, 19.302], [13.473, -15.757, 16.278], [3.246, -11.411, 14.562], [-0.551, -9.257, 14.503], [-4.144, -7.152, 14.568], [4.597, -9.071, 14.561], [0.833, -6.86, 14.504], [-2.788, -4.801, 14.568], [5.898, -6.634, 14.723], [2.347, -4.556, 14.543], [-1.318, -2.446, 14.509], [7.313, -4.184, 14.724], [3.738, -2.147, 14.543], [0.077, -0.029, 14.509], [0.727, -11.537, 13.782], [-3.0, -9.446, 13.79], [4.35, -13.709, 13.814], [2.052, -9.161, 13.854], [-1.634, -7.034, 13.805], [5.757, -11.301, 13.766], [3.446, -6.827, 13.782], [-0.228, -4.644, 13.789], [7.139, -8.879, 13.813], [4.871, -4.407, 13.771], [1.175, -2.274, 13.822], [8.493, -6.499, 13.857], [2.533, -12.63, 12.289], [-1.151, -10.503, 12.289], [-4.836, -8.376, 12.289], [3.915, -10.237, 12.289], [0.23, -8.11, 12.289], [-3.454, -5.983, 12.289], [5.296, -7.844, 12.289], [1.612, -5.717, 12.289], [-2.072, -3.59, 12.289], [6.678, -5.451, 12.289], [2.994, -3.324, 12.289], [-0.691, -1.197, 12.289], [5.527, -3.191, 11.551], [1.842, -1.064, 11.551], [9.211, -5.318, 11.551], [1.382, -10.37, 11.551], [-2.303, -8.243, 11.551], [5.066, -12.497, 11.551], [2.763, -7.977, 11.551], [-0.921, -5.85, 11.551], [6.448, -10.104, 11.551], [4.145, -5.584, 11.551], [0.461, -3.457, 11.551], [7.829, -7.711, 11.551], [7.369, -4.254, 9.943], [3.684, -2.127, 9.943], [0.0, 0.0, 9.943], [3.224, -11.434, 9.943], [-0.461, -9.307, 9.943], [-4.145, -7.179, 9.943], [4.606, -9.041, 9.943], [0.921, -6.913, 9.943], [-2.763, -4.786, 9.943], [5.987, -6.648, 9.943], [2.303, -4.52, 9.943], [-1.382, -2.393, 9.943], [4.836, -4.387, 9.178], [1.151, -2.26, 9.178], [8.52, -6.515, 9.178], [0.691, -11.567, 9.178], [-2.994, -9.44, 9.178], [4.375, -13.694, 9.178], [2.072, -9.174, 9.178], [-1.612, -7.046, 9.178], [5.757, -11.301, 9.178], [3.454, -6.78, 9.178], [-0.23, -4.653, 9.178], [7.139, -8.908, 9.178], [6.678, -5.451, 7.65], [2.994, -3.324, 7.65], [-0.691, -1.197, 7.65], [2.533, -12.63, 7.65], [-1.151, -10.503, 7.65], [-4.836, -8.376, 7.65], [3.915, -10.237, 7.65], [0.23, -8.11, 7.65], [-3.454, -5.983, 7.65], [5.296, -7.844, 7.65], [1.612, -5.717, 7.65], [-2.072, -3.59, 7.65], [4.145, -5.584, 7.004], [0.461, -3.457, 7.004], [7.829, -7.711, 7.004], [5.527, -3.191, 7.004], [1.842, -1.064, 7.004], [9.211, -5.318, 7.004], [1.382, -10.37, 7.004], [-2.303, -8.243, 7.004], [5.066, -12.497, 7.004], [2.763, -7.977, 7.004], [-0.921, -5.85, 7.004], [6.448, -10.104, 7.004]]}}, {"contact_thickness": "10 planes", "contact_strains": [0.0248, 0.0004], "area_A2": 141.08, "weight": 0.5, "values": {"electron_barrier_eV": 1.265, "hole_barrier_eV": 0.476, "work_function_of_slab_underside_eV": 4.841, "vacuum_level_change_on_adding_sheet_eV": 0.301, "rigid_work_of_separation_J_per_m2": 2.458, "spacing_between_outer_planes_A": 1.875}, "largest_force_eV_per_A": 0.019, "structure_from_learned_potential": {"cell_A": [[-5.527, -9.572, 0.0], [11.053, -6.382, 0.0], [0.0, 0.0, 28.888]], "symbols": ["Pt", "Se", "Se", "Pt", "Se", "Se", "Pt", "Se", "Se", "Pt", "Se", "Se", "Pt", "Se", "Se", "Pt", "Se", "Se", "Pt", "Se", "Se", "Pt", "Se", "Se", "Pt", "Se", "Se", "Pt", "Se", "Se", "Pt", "Se", "Se", "Pt", "Se", "Se", "Ru", "Ru", "Ru", "Ru", "Ru", "Ru", "Ru", "Ru", "Ru", "Ru", "Ru", "Ru", "Ru", "Ru", "Ru", "Ru", "Ru", "Ru", "Ru", "Ru", "Ru", "Ru", "Ru", "Ru", "Ru", "Ru", "Ru", "Ru", "Ru", "Ru", "Ru", "Ru", "Ru", "Ru", "Ru", "Ru", "Ru", "Ru", "Ru", "Ru", "Ru", "Ru", "Ru", "Ru", "Ru", "Ru", "Ru", "Ru", "Ru", "Ru", "Ru", "Ru", "Ru", "Ru", "Ru", "Ru", "Ru", "Ru", "Ru", "Ru", "Ru", "Ru", "Ru", "Ru", "Ru", "Ru", "Ru", "Ru", "Ru", "Ru", "Ru", "Ru", "Ru", "Ru", "Ru", "Ru", "Ru", "Ru", "Ru", "Ru", "Ru", "Ru", "Ru", "Ru", "Ru", "Ru", "Ru", "Ru", "Ru", "Ru", "Ru", "Ru", "Ru", "Ru", "Ru", "Ru", "Ru", "Ru", "Ru", "Ru", "Ru", "Ru", "Ru", "Ru", "Ru", "Ru", "Ru", "Ru", "Ru", "Ru", "Ru", "Ru", "Ru", "Ru", "Ru", "Ru", "Ru", "Ru", "Ru", "Ru"], "positions_A": [[1.759, -15.376, 19.696], [1.851, -13.222, 21.03], [3.785, -14.387, 18.429], [-0.144, -12.124, 20.102], [-0.048, -10.064, 21.596], [1.192, -10.751, 18.395], [7.236, -18.534, 20.55], [7.192, -16.405, 21.888], [8.919, -17.439, 19.148], [5.373, -15.354, 20.355], [5.221, -13.178, 21.601], [7.233, -14.247, 19.18], [3.73, -12.23, 19.685], [3.607, -10.054, 20.974], [5.643, -11.234, 18.565], [1.6, -8.898, 20.073], [1.786, -6.887, 21.596], [3.0, -7.617, 18.395], [9.034, -15.331, 20.476], [9.089, -13.223, 21.854], [10.723, -14.167, 18.937], [7.212, -12.142, 20.466], [7.114, -9.903, 21.602], [9.046, -11.106, 19.178], [5.55, -9.08, 19.684], [5.47, -6.954, 21.029], [7.447, -8.048, 18.426], [3.523, -5.773, 20.102], [3.731, -3.746, 21.635], [5.248, -4.622, 18.512], [10.888, -12.121, 20.475], [10.894, -9.987, 21.886], [12.657, -10.964, 19.149], [9.072, -8.943, 20.352], [8.886, -6.728, 21.422], [10.997, -7.944, 18.993], [3.149, -11.436, 17.048], [-0.416, -9.328, 16.887], [-4.077, -7.235, 16.871], [4.571, -8.972, 17.047], [0.963, -6.94, 16.887], [-2.68, -4.816, 16.87], [6.012, -6.636, 16.887], [2.222, -4.488, 16.846], [-1.39, -2.368, 16.934], [7.373, -4.278, 16.887], [3.62, -2.07, 16.845], [-0.023, -0.004, 16.931], [0.681, -11.593, 16.09], [-2.993, -9.435, 16.12], [4.38, -13.678, 16.121], [2.107, -9.194, 16.09], [-1.59, -7.058, 16.132], [5.751, -11.297, 16.156], [3.473, -6.758, 16.09], [-0.232, -4.655, 16.12], [7.127, -8.92, 16.122], [4.814, -4.372, 16.134], [1.138, -2.253, 16.128], [8.523, -6.516, 16.077], [2.533, -12.63, 14.623], [-1.151, -10.503, 14.623], [-4.836, -8.376, 14.623], [3.915, -10.237, 14.623], [0.23, -8.11, 14.623], [-3.454, -5.983, 14.623], [5.296, -7.844, 14.623], [1.612, -5.717, 14.623], [-2.072, -3.59, 14.623], [6.678, -5.451, 14.623], [2.994, -3.324, 14.623], [-0.691, -1.197, 14.623], [5.527, -3.191, 13.856], [1.842, -1.064, 13.856], [9.211, -5.318, 13.856], [1.382, -10.37, 13.856], [-2.303, -8.243, 13.856], [5.066, -12.497, 13.856], [2.763, -7.977, 13.856], [-0.921, -5.85, 13.856], [6.448, -10.104, 13.856], [4.145, -5.584, 13.856], [0.461, -3.457, 13.856], [7.829, -7.711, 13.856], [7.369, -4.254, 12.279], [3.684, -2.127, 12.279], [0.0, 0.0, 12.279], [3.224, -11.434, 12.279], [-0.461, -9.307, 12.279], [-4.145, -7.179, 12.279], [4.606, -9.041, 12.279], [0.921, -6.913, 12.279], [-2.763, -4.786, 12.279], [5.987, -6.648, 12.279], [2.303, -4.52, 12.279], [-1.382, -2.393, 12.279], [4.836, -4.387, 11.524], [1.151, -2.26, 11.524], [8.52, -6.515, 11.524], [0.691, -11.567, 11.524], [-2.994, -9.44, 11.524], [4.375, -13.694, 11.524], [2.072, -9.174, 11.524], [-1.612, -7.046, 11.524], [5.757, -11.301, 11.524], [3.454, -6.78, 11.524], [-0.23, -4.653, 11.524], [7.139, -8.908, 11.524], [6.678, -5.451, 9.938], [2.994, -3.324, 9.938], [-0.691, -1.197, 9.938], [2.533, -12.63, 9.938], [-1.151, -10.503, 9.938], [-4.836, -8.376, 9.938], [3.915, -10.237, 9.938], [0.23, -8.11, 9.938], [-3.454, -5.983, 9.938], [5.296, -7.844, 9.938], [1.612, -5.717, 9.938], [-2.072, -3.59, 9.938], [4.145, -5.584, 9.174], [0.461, -3.457, 9.174], [7.829, -7.711, 9.174], [5.527, -3.191, 9.174], [1.842, -1.064, 9.174], [9.211, -5.318, 9.174], [1.382, -10.37, 9.174], [-2.303, -8.243, 9.174], [5.066, -12.497, 9.174], [2.763, -7.977, 9.174], [-0.921, -5.85, 9.174], [6.448, -10.104, 9.174], [5.987, -6.648, 7.648], [2.303, -4.52, 7.648], [-1.382, -2.393, 7.648], [7.369, -4.254, 7.648], [3.684, -2.127, 7.648], [0.0, 0.0, 7.648], [3.224, -11.434, 7.648], [-0.461, -9.307, 7.648], [-4.145, -7.179, 7.648], [4.606, -9.041, 7.648], [0.921, -6.913, 7.648], [-2.763, -4.786, 7.648], [3.454, -6.78, 7.0], [-0.23, -4.653, 7.0], [7.139, -8.908, 7.0], [4.836, -4.387, 7.0], [1.151, -2.26, 7.0], [8.52, -6.515, 7.0], [0.691, -11.567, 7.0], [-2.994, -9.44, 7.0], [4.375, -13.694, 7.0], [2.072, -9.174, 7.0], [-1.612, -7.046, 7.0], [5.757, -11.301, 7.0]]}, "structure_after_dft": {"cell_A": [[-5.527, -9.572, 0.0], [11.053, -6.382, 0.0], [0.0, 0.0, 28.888]], "symbols": ["Pt", "Se", "Se", "Pt", "Se", "Se", "Pt", "Se", "Se", "Pt", "Se", "Se", "Pt", "Se", "Se", "Pt", "Se", "Se", "Pt", "Se", "Se", "Pt", "Se", "Se", "Pt", "Se", "Se", "Pt", "Se", "Se", "Pt", "Se", "Se", "Pt", "Se", "Se", "Ru", "Ru", "Ru", "Ru", "Ru", "Ru", "Ru", "Ru", "Ru", "Ru", "Ru", "Ru", "Ru", "Ru", "Ru", "Ru", "Ru", "Ru", "Ru", "Ru", "Ru", "Ru", "Ru", "Ru", "Ru", "Ru", "Ru", "Ru", "Ru", "Ru", "Ru", "Ru", "Ru", "Ru", "Ru", "Ru", "Ru", "Ru", "Ru", "Ru", "Ru", "Ru", "Ru", "Ru", "Ru", "Ru", "Ru", "Ru", "Ru", "Ru", "Ru", "Ru", "Ru", "Ru", "Ru", "Ru", "Ru", "Ru", "Ru", "Ru", "Ru", "Ru", "Ru", "Ru", "Ru", "Ru", "Ru", "Ru", "Ru", "Ru", "Ru", "Ru", "Ru", "Ru", "Ru", "Ru", "Ru", "Ru", "Ru", "Ru", "Ru", "Ru", "Ru", "Ru", "Ru", "Ru", "Ru", "Ru", "Ru", "Ru", "Ru", "Ru", "Ru", "Ru", "Ru", "Ru", "Ru", "Ru", "Ru", "Ru", "Ru", "Ru", "Ru", "Ru", "Ru", "Ru", "Ru", "Ru", "Ru", "Ru", "Ru", "Ru", "Ru", "Ru", "Ru", "Ru", "Ru", "Ru", "Ru", "Ru"], "positions_A": [[1.705, -15.343, 19.773], [1.809, -13.2, 21.092], [3.728, -14.318, 18.457], [-0.182, -12.107, 20.141], [-0.112, -10.029, 21.599], [1.161, -10.723, 18.41], [7.203, -18.517, 20.488], [7.113, -16.374, 21.787], [8.928, -17.419, 19.119], [5.321, -15.323, 20.287], [5.194, -13.174, 21.568], [7.187, -14.206, 19.134], [3.616, -12.191, 19.743], [3.529, -10.014, 21.014], [5.478, -11.139, 18.579], [1.547, -8.87, 20.109], [1.721, -6.854, 21.599], [2.959, -7.61, 18.41], [8.999, -15.294, 20.429], [9.055, -13.205, 21.791], [10.683, -14.145, 18.884], [7.144, -12.102, 20.407], [7.1, -9.876, 21.567], [8.988, -11.087, 19.134], [5.458, -9.001, 19.744], [5.428, -6.931, 21.092], [7.355, -8.036, 18.457], [3.485, -5.754, 20.14], [3.646, -3.7, 21.624], [5.201, -4.598, 18.593], [10.836, -12.112, 20.429], [10.829, -9.936, 21.786], [12.64, -10.988, 19.118], [9.023, -8.912, 20.286], [8.867, -6.715, 21.409], [10.974, -7.93, 18.923], [3.145, -11.422, 17.041], [-0.421, -9.34, 16.865], [-4.091, -7.226, 16.835], [4.556, -8.978, 17.041], [0.97, -6.931, 16.865], [-2.696, -4.81, 16.835], [6.014, -6.629, 16.88], [2.221, -4.472, 16.827], [-1.396, -2.368, 16.909], [7.366, -4.287, 16.88], [3.602, -2.08, 16.827], [-0.029, -0.001, 16.909], [0.685, -11.608, 16.094], [-2.997, -9.432, 16.11], [4.379, -13.664, 16.119], [2.11, -9.195, 16.086], [-1.593, -7.057, 16.134], [5.733, -11.287, 16.159], [3.487, -6.755, 16.094], [-0.239, -4.654, 16.11], [7.114, -8.926, 16.119], [4.815, -4.375, 16.168], [1.13, -2.248, 16.13], [8.522, -6.516, 16.079], [2.533, -12.63, 14.612], [-1.151, -10.503, 14.612], [-4.836, -8.376, 14.612], [3.915, -10.237, 14.612], [0.23, -8.11, 14.612], [-3.454, -5.983, 14.612], [5.296, -7.844, 14.612], [1.612, -5.717, 14.612], [-2.072, -3.59, 14.612], [6.678, -5.451, 14.612], [2.994, -3.324, 14.612], [-0.691, -1.197, 14.612], [5.527, -3.191, 13.858], [1.842, -1.064, 13.858], [9.211, -5.318, 13.858], [1.382, -10.37, 13.858], [-2.303, -8.243, 13.858], [5.066, -12.497, 13.858], [2.763, -7.977, 13.858], [-0.921, -5.85, 13.858], [6.448, -10.104, 13.858], [4.145, -5.584, 13.858], [0.461, -3.457, 13.858], [7.829, -7.711, 13.858], [7.369, -4.254, 12.288], [3.684, -2.127, 12.288], [0.0, 0.0, 12.288], [3.224, -11.434, 12.288], [-0.461, -9.307, 12.288], [-4.145, -7.179, 12.288], [4.606, -9.041, 12.288], [0.921, -6.913, 12.288], [-2.763, -4.786, 12.288], [5.987, -6.648, 12.288], [2.303, -4.52, 12.288], [-1.382, -2.393, 12.288], [4.836, -4.387, 11.528], [1.151, -2.26, 11.528], [8.52, -6.515, 11.528], [0.691, -11.567, 11.528], [-2.994, -9.44, 11.528], [4.375, -13.694, 11.528], [2.072, -9.174, 11.528], [-1.612, -7.046, 11.528], [5.757, -11.301, 11.528], [3.454, -6.78, 11.528], [-0.23, -4.653, 11.528], [7.139, -8.908, 11.528], [6.678, -5.451, 9.951], [2.994, -3.324, 9.951], [-0.691, -1.197, 9.951], [2.533, -12.63, 9.951], [-1.151, -10.503, 9.951], [-4.836, -8.376, 9.951], [3.915, -10.237, 9.951], [0.23, -8.11, 9.951], [-3.454, -5.983, 9.951], [5.296, -7.844, 9.951], [1.612, -5.717, 9.951], [-2.072, -3.59, 9.951], [4.145, -5.584, 9.193], [0.461, -3.457, 9.193], [7.829, -7.711, 9.193], [5.527, -3.191, 9.193], [1.842, -1.064, 9.193], [9.211, -5.318, 9.193], [1.382, -10.37, 9.193], [-2.303, -8.243, 9.193], [5.066, -12.497, 9.193], [2.763, -7.977, 9.193], [-0.921, -5.85, 9.193], [6.448, -10.104, 9.193], [5.987, -6.648, 7.663], [2.303, -4.52, 7.663], [-1.382, -2.393, 7.663], [7.369, -4.254, 7.663], [3.684, -2.127, 7.663], [0.0, 0.0, 7.663], [3.224, -11.434, 7.663], [-0.461, -9.307, 7.663], [-4.145, -7.179, 7.663], [4.606, -9.041, 7.663], [0.921, -6.913, 7.663], [-2.763, -4.786, 7.663], [3.454, -6.78, 7.0], [-0.23, -4.653, 7.0], [7.139, -8.908, 7.0], [4.836, -4.387, 7.0], [1.151, -2.26, 7.0], [8.52, -6.515, 7.0], [0.691, -11.567, 7.0], [-2.994, -9.44, 7.0], [4.375, -13.694, 7.0], [2.072, -9.174, 7.0], [-1.612, -7.046, 7.0], [5.757, -11.301, 7.0]]}}], "notes_on_the_results": {"notes": ["in the first cell, the atoms of the sheet's lowest plane differ in height by 0.7 Å, so the barriers are means over unlike places", "in the second cell, the atoms of the sheet's lowest plane differ in height by 0.7 Å, so the barriers are means over unlike places", "a bond in the sheet has changed by over 10%, so the barriers only say where the free sheet's edges would lie"]}, "run_times": ["starting structure from the learned potential PET-MAD, 2 runs (132 to 156 atoms): 88 to 108 s each on 16 vCPUs (Intel Xeon).", "r²SCAN+rVV10 relaxation in our DFT code, 2 runs (132 to 156 atoms): 870 to 1,583 s each on 60 vCPUs (AMD EPYC).", "r²SCAN+rVV10 single point in our DFT code, 2 runs (132 to 156 atoms): 541 to 1,047 s each on 60 vCPUs (AMD EPYC, Intel Xeon).", "r²SCAN+rVV10 single points on the whole and its two parts in our DFT code, 2 runs (132 to 156 atoms): 283 to 612 s each on 60 vCPUs (AMD EPYC)."]}